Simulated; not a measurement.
{"formula": "Sc2ZrNiAg2Al3", "space_group": "Amm2", "property": "optical response and colour of a metal", "method": {"name": "r²SCAN", "program": "dft", "known_error": "In our tests on 21 metals, its reflectance near 633 nm missed the measured one by 4 percentage points in the median, but by 19 to 28 in copper, TiN and AuAl₂, and in an earlier test by 38 in VN."}, "notes": ["The spectrum is that of independent particles, without local fields or spin–orbit coupling. The free electrons' damping isn't calculated, but taken as 0.1 eV. The transitions between bands are smeared by 0.1 eV, and their lifetimes, which would smooth peaks and dips, are left out.", "A reflectance is a flat surface's at normal incidence, and the colour is that of its mirror reflection in daylight. They and ε are means over polarisations. The film is free-standing and has that mean ε, and the sunlight is AM1.5G. The sphere is far smaller than the wavelength, and a value for a range is a mean over photon energy.", "r²SCAN puts the filled d bands of Ag too high, so any transitions from them begin too low, in a true metal by some tenths of an eV.", "The lowest plasmon is taken as the first energy at which ε₁ rises through zero with an ε₂ under 2, or under 5 if that zero is sharp. The strongest peak of energy loss can lie far higher. Over 8 eV ε₁ often grazes zero, so the plasmon can be many eV wide, and another zero could have counted. Its energy hasn't been tested against measurement."], "values": {"unscreened_plasma_energy_of_free_electrons_eV": 3.41, "least_unscreened_plasma_energy_over_polarisations_eV": 2.93, "polarisation_of_plasmon_and_onset": "along a", "lowest_plasmon_eV": 13.67, "interband_onset_eV": null, "reflectance_percent": {"450 nm": 50, "550 nm": 50, "633 nm": 53, "650 nm": 55}, "permittivity_at_633_nm": {"ε1": -2.1, "ε2": 17}, "interband_ε2": {"0.5 eV": 65, "0.75 eV": 38, "1 eV": 29, "1.25 eV": 28, "1.5 eV": 23, "2 eV": 16, "3 eV": 12, "5 eV": 8.5}, "plasmonic_quality_−ε1/ε2_at_633_nm": 0.13, "colour_CIELAB": {"L*": 76, "a*": 1, "b*": 0, "C*": 1}, "sunlight_absorbed_by_an_opaque_piece_percent": 43, "daylight_through_a_10_nm_film_percent": 27, "width_of_hyperbolic_range_eV": 0.0, "absorption_of_a_small_sphere_in_water_um2_per_um3": {"400 to 700 nm": 17, "700 to 1350 nm": 5.8}, "mean_interband_ε2_from_800_to_2500_nm": 33}, "structure": {"cell": {"a": 3.94, "b": 12.002, "c": 6.765}, "sites": [["Sc", "4d", 0, 0.1959, 0], ["Zr", "2a", 0, 0, 0.4078], ["Ni", "2a", 0, 0, 0.8058], ["Ag", "4e", 0.5, 0.1702, 0.3042], ["Al", "2b", 0.5, 0, 0.0401], ["Al", "4e", 0.5, 0.1135, 0.6878]], "relaxed_in": "r²SCAN", "starting_structure": "a calculated one from the Open Quantum Materials Database"}, "ground_state": {"method": "r²SCAN", "program": "dft", "energy_above_hull_meV_per_atom": 55, "magnetic_order": "none"}, "notes_on_the_results": {"notes": ["The free electrons' plasma energy is 3.41 eV (4.2 along a, 2.9 along b and 3.0 along c). The plasmon is given for light polarised along a, where the crystal conducts best. That polarisation's ε₁ first rises through zero at 1.48 eV, but with an ε₂ of 19 that is too damped to count as a plasmon. The lowest zero that is sharp, or has little loss, is the plasmon at 13.67 eV.", "For light polarised along a, the ε₂ of the transitions between bands is already over 1 at 0.3 eV, the lowest energy that is looked at, so no onset is given. A clear window, in which it stays under 1 just above the plasmon, is looked for only where the plasmon lies under 5 eV.", "At 633 nm, depending on the polarisation, it reflects 51% along a, 53% along b and 56% along c, a contrast of 5 points.", "The absorption of a small sphere of it in water has no strong, clear peak between 0.5 and 5 eV, but rises to 60 μm² per μm³ by 5 eV. The sphere's plasmon needs ε₁ near −3.5 and a small ε₂.", "From 2.78 eV to 4.79 eV, ε₁ is negative for one polarisation and positive for another, and that is the widest of several such stretches. But to count as hyperbolic it has to be larger in size than ε₂ in both, and no such range is 0.05 eV wide. Within that stretch it comes nearest at 3.16 eV, where ε is 1.9 + 11i along a, −3.9 + 11i along b and −3.6 + 12i along c."]}, "run_times": {"this_property": ["r²SCAN single point with independent-particle optics (9 atoms, 420 k-points, 210-point k-mesh for the optics, 119 bands, k·p interpolation between the k-points): 98 s on 4 vCPUs (AMD EPYC)."]}}